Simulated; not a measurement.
{"film": "amorphous In–Ga oxide (In:Ga = 2:1)", "defect": "one added H", "method": "Plane-wave PAW DFT in VASP 6.6.1, with the potentials In_d, Ga_d_GW, Zn, O and H, at 450 eV, in a periodic amorphous cell of about 72 metal atoms, made self-consistent at the one k-point (¼, ¼, ¼). Each run begins with a rough one in PBEsol, which in a charged cell gives a BRMIX warning, as it starts from neutral atoms. Every run is a single point at a structure that r²SCAN relaxed in our DFT code, in a cell that a learned potential had quenched. A defect's structure is a minimum from a search about one site. It needn't be the lowest there, nor its charge the stable one. The cell has one defect for about 100 O, and a uniform background cancels any charge. Its O are matched to the perfect film's by the least movement, which also names any vacant site, and a distance from the defect is from the nearest of that site and its H. r²SCAN and LAK are meta-GGAs, and HSE06 is a screened hybrid. A quadrupole coupling, as NMR sees it, is C_Q = eQV_zz/h, where V_zz is the largest principal value in size of the electric field gradient at the nucleus, with the atoms at rest and no spin. η is that tensor's asymmetry, from 0 to 1, and near 1 the sign of C_Q means little. Q is 2.85783 for ²H, −25.58 for ¹⁷O, 772 for ¹¹⁵In, 107 for ⁷¹Ga and 122 for ⁶⁷Zn, in mb (Pyykkö, Mol. Phys. 116, 1328, 2018), the last good to 8%. The cores are frozen, so their polarisation is left out. The atoms described are any H, any hydroxyl's O, the nearest metal to any H on metal and, where electrons are trapped, the nearby metal or pair of metals whose spheres gain most s electrons in r²SCAN. Beside an H, those must also match the metals that hold the electrons in our DFT code. If that leaves no O or no metal, the most changed one is added, which is that within 4 Å whose 1s level the defect moves most, up or down. In, Ga and Zn count as bonded to O within 2.65, 2.35 and 2.5 Å, and to H within 2.45, 2.2 and 2.25, and H to O within 1.3.", "film's_making": "The film is modelled by 8 cubic, periodic and stoichiometric cells of 180 atoms, with no surface and no hydrogen of their own. A learned potential cooled each from a melt, at 10 K/ps from 1,900 to 700 K, at no pressure. r²SCAN relaxed the cells to zero pressure, though a cube keeps a shear stress of about 1 GPa, and aged them: it put a vacancy (neutral, and +2) or a proton at each O, or a hydride beside each metal atom, relaxed, undid that and relaxed again, and kept any form that was over 0.04 eV lower with no O–O or metal–metal bond. A wider search can still find lower ones. A sputtered or ALD film isn't made so, and its structure may differ.", "known_errors": "Against PySCF's r²SCAN with all electrons in 11 small molecules, the gradients at In, Ga and Zn were on average 10 to 12% too small with the usual potentials, and 2 to 4% with semicore ones, which free the next s and p shells. With either they were about 4% too small at O, and 3% too large at H. In four cells of amorphous InGaZnO₄, semicore potentials raised In's by 10%, Ga's by 9% and Zn's by 4%. No value here is corrected for that. In five defects' cells with the usual potentials, a cutoff of 600 eV or four k-points moved an element's in r²SCAN by under 1% on average. No larger cell was tried, and no second code has repeated a film.", "lab_check": "Against seven measured couplings of Zn, Ga and O in crystalline oxides and hydroxides, r²SCAN's median miss was 20%, which misses our bar of 15%, LAK's 20% and HSE06's 18%. r²SCAN's were 20 to 26% too small at three Ga, 43% at the one Zn, and up to 17% too large at three O. With semicore potentials, which we tried afterwards, its median miss was 18%. We found none at In or H, or in a film.", "series": "Quadrupole couplings: added H atoms in amorphous In–Ga oxide (In:Ga = 2:1)", "cell": {"name": "cell 7, site 164", "atoms_with_no_defect": "In48 Ga24 O108", "side_Å": 13.21, "film's_density_g/cm³": 6.44}, "charge": "−1", "hydrogen_is": "a hydroxyl", "atoms_within_4_Å_of_the_defect_or_described_below,_by_their_numbers_in_this_cell,_xyz_in_Å": "H 180: 0.00 0.00 0.00; O 119: 0.38 -0.46 0.77; O 153: -0.57 1.71 -0.16; In 7: 0.96 1.76 1.26; In 28: -2.28 0.66 -0.80; O 129: 2.25 1.06 -0.29; O 83: -1.46 -1.98 -0.51; In 42: 2.20 -1.28 -0.01; In 15: -1.02 -1.84 1.55; O 101: 1.25 -1.35 -1.94; O 164: -1.37 -0.28 -2.57; Ga 58: -0.48 -1.98 -2.14; O 165: -2.90 -0.36 1.07; O 155: 2.41 -1.51 2.13; O 110: 0.83 1.25 3.26; In 13: -0.34 3.42 -1.29; O 174: -0.62 -1.15 3.49; In 5: -1.33 0.94 3.43; Ga 62: -0.63 1.07 -3.59; O 98: 0.58 2.43 -3.00; O 114: -2.26 2.43 -2.14; O 91: 0.30 -3.51 1.84; In 16: -2.98 2.92 2.43", "about_this_form": ["Its H is bonded as at charge +1, and metals nearby trap the two further electrons. Except in Ga-rich films with no In, such forms nearly always lie over their site's form at +1 in HSE06, even with the Fermi level at the conduction edge.", "The film doesn't go back once this defect is undone, so its changes include a lasting rearrangement."], "nuclei": [{"nucleus": "²H of atom 180", "is": "a hydroxyl's H", "neighbours_(and_how_many_O_each_metal_has)": "nearest O at 0.975 and 1.81 Å; its O has In at 2.11 Å (6 O), In at 2.14 Å (6 O), In at 2.35 Å (6 O)", "C_Q_MHz": {"r²SCAN": 0.259, "LAK": 0.258, "HSE06": 0.262}, "η": {"r²SCAN": 0.05, "LAK": 0.05, "HSE06": 0.05}}, {"nucleus": "¹⁷O of atom 119", "is": "a hydroxyl's O", "neighbours_(and_how_many_O_each_metal_has)": "In at 2.11 Å (6 O), In at 2.14 Å (6 O), In at 2.35 Å (6 O); H at 0.975 Å", "from_the_defect_Å": 0.97, "in_the_perfect_film": "In at 2.06 Å (6 O), In at 2.06 Å (7 O), In at 2.08 Å (6 O)", "moved_from_there_Å": 2.34, "in_the_perfect_film_in_r²SCAN": {"C_Q_MHz": 5.7, "η": 0.27}, "C_Q_MHz": {"r²SCAN": -5.29, "LAK": -5.66, "HSE06": -5.24}, "η": {"r²SCAN": 0.33, "LAK": 0.28, "HSE06": 0.35}}, {"nucleus": "¹¹⁵In of atom 5", "is": "a metal with a share of the trapped electrons", "neighbours": "O at 2.12, 2.19, 2.20 and 2.27 Å; nearest metal In at 2.77 Å", "from_the_defect_Å": 3.79, "in_the_perfect_film": "O at 2.06, 2.13, 2.16, 2.18, 2.23 and 2.44 Å; nearest metal In at 3.24 Å", "moved_from_there_Å": 0.12, "s_electrons_gained_in_r²SCAN": 0.15, "in_the_perfect_film_in_r²SCAN": {"C_Q_MHz": -183, "η": 0.4}, "C_Q_MHz": {"r²SCAN": -195, "LAK": -215, "HSE06": -213}, "η": {"r²SCAN": 0.14, "LAK": 0.12, "HSE06": 0.13}}, {"nucleus": "¹¹⁵In of atom 16", "is": "a metal with a share of the trapped electrons", "neighbours": "O at 2.16, 2.19, 2.20 and 2.30 Å; nearest metal In at 2.77 Å", "from_the_defect_Å": 4.82, "in_the_perfect_film": "O at 2.09, 2.09, 2.22, 2.24, 2.24 and 2.39 Å; nearest metal Ga at 3.04 Å", "moved_from_there_Å": 0.78, "s_electrons_gained_in_r²SCAN": 0.13, "in_the_perfect_film_in_r²SCAN": {"C_Q_MHz": 92, "η": 0.68}, "C_Q_MHz": {"r²SCAN": 120, "LAK": 129, "HSE06": 128}, "η": {"r²SCAN": 0.29, "LAK": 0.16, "HSE06": 0.21}}], "other_atoms_within_4_Å": {"columns": "the atom (and its neighbours), its distance from the defect in Å, C_Q in MHz in the perfect film in r²SCAN, the same here in r²SCAN, LAK and HSE06, and η here in r²SCAN", "rows": ["O 153 (In3, was In2Ga) 1.81 5.21 5.01 4.59 5.32 0.60", "In 7 (6 O) 2.37 264 -193 -193 -203 0.75", "In 28 (6 O, was 7 O) 2.50 -163 163 163 171 0.70", "O 129 (In3Ga) 2.51 -2.72 -2.72 -2.63 -2.78 0.36", "O 83 (In2Ga, was In3Ga) 2.52 3.18 -4.23 -4.07 4.44 1.00", "In 42 (6 O, was 5 O) 2.55 172 114 113 117 0.78", "In 15 (6 O, was 5 O) 2.61 220 -216 -215 -227 0.36", "O 101 (InGa2) 2.67 5.72 5.82 5.42 6.07 0.20", "O 164 (InGa2) 2.93 -3.81 3.75 -3.58 3.98 1.00", "Ga 58 (5 O) 2.95 8.9 11.3 11.4 11.6 0.58", "O 165 (In3Ga) 3.11 -2.31 4.12 3.97 4.31 0.32", "O 155 (In2Ga, was In4) 3.55 2.00 4.39 4.10 4.58 0.09", "O 110 (In3) 3.59 2.47 2.43 -2.23 2.56 0.97", "In 13 (5 O, was 6 O) 3.67 172 210 208 219 0.47", "O 174 (In4) 3.73 -1.06 -1.32 1.25 -1.41 0.95", "Ga 62 (4 O, was 5 O) 3.80 19.5 17.6 17.8 18.1 0.90", "O 98 (In3Ga) 3.90 2.05 -1.81 -1.76 -1.81 0.87", "O 114 (In4, was In4Ga) 3.95 2.13 -1.35 -1.28 -1.41 0.91", "O 91 (InGa2) 3.97 4.37 3.93 3.70 4.11 0.47"]}, "run_times": ["r²SCAN ground state, with core levels and field gradients, in VASP, 2 runs (180 to 181 atoms): 687 to 745 s each on 16 vCPUs (AMD EPYC, Intel Xeon).", "LAK ground state, with core levels and field gradients, in VASP (181 atoms): 1,008 s on 16 vCPUs (Intel Xeon).", "HSE06 ground state, with core levels and field gradients, in VASP (181 atoms): 3,596 s on 16 vCPUs (AMD EPYC)."]}